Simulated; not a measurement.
{"formula": "CaSnGeO5", "space_group": "C2/c", "property": "electric field gradients and quadrupole couplings", "method": {"name": "r²SCAN", "program": "dft", "known_error": "In our tests on 74 crystals, 83 quadrupole couplings of various elements lay typically 10% from the measured ones, and within 25% four times in five, though small ones can be far off."}, "notes": ["The gradients are for atoms at rest. Vzz is the tensor's principal value of largest size. A coupling is the size of eQVzz/h, for the isotope's tabulated quadrupole moment Q (Stone, IAEA, INDC(NDS)-0833, 2021). A site's number counts its element's sites in the structure's order.", "Spin–orbit coupling is left out, which can move the gradients at and beside Sn. In our tests it moved some heavy elements' by next to nothing, and Bi's in Bi₂Se₃ by over half.", "The remaining notes are on the crystal's structure and ground state.", "The gap in r²SCAN is typically 20 to 30% too narrow, by our tests."], "caution": "Some of these results are doubtful; see the notes after them.", "structure": {"cell": {"a": 6.788, "b": 9.097, "c": 7.264, "beta": 113.49}, "sites": [["Ca", "4e", 0, 0.3324, 0.25], ["Sn", "4a", 0, 0, 0], ["Ge", "4e", 0, 0.6807, 0.25], ["O", "4e", 0, 0.085, 0.25], ["O", "8f", 0.1132, 0.2098, 0.6179], ["O", "8f", 0.1796, 0.4417, 0.9232]], "relaxed_in": "r²SCAN", "starting_structure": "a calculated one from the Alexandria database"}, "values": {"sites": {"Ca": {"Vzz_1e21_V_per_m2": 5.93, "asymmetry": 0.54, "isotope": "43Ca", "quadrupole_coupling_size_MHz": 5.85, "highest_NQR_line_MHz": 1.22}, "Sn": {"Vzz_1e21_V_per_m2": -15.7, "asymmetry": 0.21}, "Ge": {"Vzz_1e21_V_per_m2": 2.52, "asymmetry": 0.94, "isotope": "73Ge", "quadrupole_coupling_size_MHz": 12.0, "highest_NQR_line_MHz": 1.84}, "O1": {"Vzz_1e21_V_per_m2": 9.61, "asymmetry": 0.67, "Vzz_axis": "along c", "isotope": "17O", "quadrupole_coupling_size_MHz": 5.95, "highest_NQR_line_MHz": 1.66}, "O2": {"Vzz_1e21_V_per_m2": 8.99, "asymmetry": 0.38, "Vzz_axis": "at 15° to its shortest bond (to Ge)", "isotope": "17O", "quadrupole_coupling_size_MHz": 5.56, "highest_NQR_line_MHz": 1.63}, "O3": {"Vzz_1e21_V_per_m2": 9.57, "asymmetry": 0.35, "Vzz_axis": "at 12° to its shortest bond (to Ge)", "isotope": "17O", "quadrupole_coupling_size_MHz": 5.92, "highest_NQR_line_MHz": 1.74}}}, "ground_state": {"method": "r²SCAN", "program": "dft", "energy_above_hull_meV_per_atom": 0, "magnetic_order": "none"}, "notes_on_the_results": {"notes": ["By Löwdin's projections, O1's p orbital along the axis of Vzz holds 1.54 electrons, and the two across it 1.79 each on average; O2's p orbital along the axis of Vzz holds 1.54 electrons, and the two across it 1.77 each on average; O3's p orbital along the axis of Vzz holds 1.53 electrons, and the two across it 1.78 each on average. These counts move charge from anions to cations, so they compare only between sites with like neighbours, and to about 0.03 electron. In our tests such counts followed large changes of a gradient, but not always those of about 10%.", "Where the asymmetry is near 1, Vzz's sign and axis say little."]}, "run_times": {"this_property": ["r²SCAN single point with electric field gradients (16 atoms, 192 k-points): 7 s on 16 vCPUs (AMD EPYC).", "r²SCAN single point (16 atoms, 192 k-points): 7 s on 16 vCPUs (AMD EPYC).", "Together these used 3.7 vCPU-minutes."]}}